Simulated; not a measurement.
{"material": "amorphous Al₇₂Zr₂₁Sr₇ oxide", "family": "silicate glasses and oxynitrides", "design": {"base": "Al", "second": "Zr", "second_percent": 21, "third": "Sr", "third_percent": 7, "fourth": null, "fourth_percent": 0, "nitrogen": 0}, "nominal_atomic_percent": {"Al": 28.02, "O": 61.09, "Sr": 2.72, "Zr": 8.17}, "method": "One cell of this glass, which learned potentials quenched from the melt and DFT then relaxed. One cell's values scatter about the glass's. Springs kept the hot anions from pairing. So fast a quench leaves more disorder than a real glass has, and the composition may really crystallise or unmix. VASP then calculated the cells in r²SCAN+rVV10 at one k-point, without spin. A cell counts as relaxed if no force is over 0.15 eV/Å. A learned potential proposes how the ions follow a strain or a field, and directions in which it slides are pinned. That can leave one cell's modulus a fifth too high. The moduli are Voigt's averages, an upper bound. Neighbours are counted within 1.32 times the cation's usual distance to its three nearest anions, and their means are over the cations. The mean bond length averages each kind of bond's median. The formation energy is from the elements' crystals and molecules, whose runs had their own cutoff and k-meshes, with no correction. The electrons' responses are plain r²SCAN's. The spectrum is of independent electrons on a finer mesh, with the empty bands raised by HSE06's shift. Tauc's line is fitted where α is 30,000 to 200,000 per cm, and no gap is given where it ends well below the cells' lowest transitions. The index is at 633 nm, from ε∞ in a finite field, with that spectrum's dispersion.", "check_against_measurements": {"summary": "Against measurements on dense films and bulk glasses of oxides and oxynitrides, this method's mean error, and its root-mean-square error in a change, were: density 1% low and 5% (45 cases); Young's modulus 18% low and 21% (29 cases); index 1% high and 3% (34 cases); dielectric constant κ 3% low and 37% (76 cases); Tauc gap 13% low and 23% (31 cases, and 1 with no value). Over amorphous materials of all sorts, they were 1% high and 2% for 50 bond lengths, and 1% high and 13% for 53 coordination numbers. No formation energy or thermal conductivity was compared.", "properties": {"density": {"bar": "met", "least_change_taken_as_resolved": "12%"}, "Young's modulus": {"bar": "missed, with an error in a change of 21% (23% among films), against a bar of 11% and 64% for predicting no change", "least_change_taken_as_resolved": "26%"}, "refractive index": {"bar": "missed, with an error in a change of 4.1% among films, against a bar of 3.5% and 19% for predicting no change", "least_change_taken_as_resolved": "7%"}, "dielectric constant κ": {"bar": "missed, with an error in a change of 37% (45% among films), against a bar of 15% and 90% for predicting no change", "least_change_taken_as_resolved": "45%"}, "Tauc gap": {"bar": "missed, with an error in a change of 23%, against a bar of 9% and 39% for predicting no change", "least_change_taken_as_resolved": "26%"}, "mean bond length": {"bar": "missed, with an error in a change of 2.7% among films, against a bar of 2% and 22% for predicting no change", "least_change_taken_as_resolved": "4%"}, "mean coordination number": {"bar": "missed, with an error in a change of 13% (15% among films), against a bar of 10% and 69% for predicting no change", "least_change_taken_as_resolved": "17%"}}}, "atoms_in_the_cell": {"Al": 28, "O": 61, "Sr": 3, "Zr": 8}, "density_g_per_cm3": 3.875, "youngs_modulus_gpa": 118.039, "mean_coordination": 5.282, "mean_bond_length_angstrom": 1.968, "formation_energy_ev_per_atom": -3.315, "static_dielectric_constant": 10.997, "refractive_index": 1.8, "tauc_gap_ev": 5.687, "bulk_modulus_gpa": 98.318, "shear_modulus_gpa": 45.403, "electronic_dielectric_constant": 3.174, "hse06_gap_between_levels_at_gamma_ev": 5.651, "failures": [], "structure_from_the_learned_potential": {"cubic_cell_side_angstrom": 10.568, "positions_angstrom": {"Al": [[3.634, 9.675, 7.383], [7.178, 4.19, 2.65], [0.468, 0.059, 4.183], [0.797, 8.947, 2.194], [8.733, 5.629, 5.043], [4.824, 6.957, 6.849], [3.205, 4.651, 5.106], [1.632, 0.288, 10.345], [9.798, 4.314, 2.061], [0.222, 2.425, 9.501], [1.38, 8.401, 9.413], [3.612, 1.769, 9.244], [7.546, 10.3, 2.769], [7.594, 5.764, 10.104], [5.898, 1.561, 7.75], [7.565, 8.429, 5.351], [5.84, 4.172, 5.67], [0.739, 5.218, 5.626], [9.991, 1.443, 1.865], [5.531, 2.105, 3.114], [1.0, 10.501, 7.804], [8.975, 0.04, 5.816], [10.375, 6.54, 0.745], [4.587, 8.69, 4.9], [8.223, 7.066, 2.475], [0.191, 2.737, 4.59], [5.329, 4.083, 8.811], [6.964, 8.881, 0.125]], "O": [[0.57, 5.046, 1.235], [0.139, 10.111, 9.461], [8.324, 8.657, 9.435], [0.724, 8.454, 7.596], [10.243, 7.635, 2.114], [7.204, 0.164, 10.233], [10.553, 10.49, 2.481], [4.665, 5.592, 5.658], [5.155, 9.059, 0.286], [0.564, 1.7, 0.526], [2.128, 5.175, 6.794], [1.613, 1.517, 8.728], [3.38, 8.063, 6.098], [1.723, 9.2, 0.698], [5.526, 2.081, 9.446], [2.163, 10.374, 6.439], [8.38, 3.566, 1.355], [2.535, 9.723, 8.89], [6.404, 3.332, 4.116], [1.515, 6.469, 4.626], [10.287, 9.424, 5.193], [1.5, 1.429, 4.45], [9.997, 0.588, 7.238], [6.778, 4.225, 9.838], [5.947, 7.906, 5.704], [4.797, 5.785, 8.324], [0.084, 7.227, 9.757], [4.554, 10.356, 5.351], [4.111, 3.165, 5.668], [3.577, 3.592, 9.155], [8.409, 8.944, 6.852], [5.999, 0.49, 2.695], [6.017, 3.302, 7.297], [1.618, 3.889, 4.705], [7.761, 9.983, 4.524], [8.661, 6.149, 0.902], [6.61, 5.888, 2.481], [4.23, 0.9, 7.685], [4.804, 8.431, 8.019], [8.315, 1.049, 1.806], [8.804, 5.033, 3.327], [8.523, 5.843, 8.623], [0.55, 4.066, 9.012], [3.138, 1.155, 0.251], [3.96, 6.136, 0.763], [5.946, 3.086, 1.694], [3.693, 4.808, 3.369], [9.005, 2.056, 9.478], [10.529, 2.872, 2.793], [6.502, 7.095, 10.265], [7.351, 5.088, 5.916], [10.012, 6.452, 6.22], [9.902, 4.072, 5.518], [8.278, 7.249, 4.28], [3.841, 1.765, 3.363], [4.426, 8.12, 3.292], [7.586, 8.715, 1.865], [7.409, 0.861, 7.27], [1.754, 9.244, 3.696], [9.652, 1.308, 4.726], [2.532, 7.011, 9.267]], "Sr": [[2.401, 3.283, 2.003], [3.9, 10.138, 1.986], [8.551, 3.668, 7.531]], "Zr": [[4.54, 7.469, 9.848], [8.639, 10.558, 8.763], [3.314, 1.363, 5.303], [7.18, 2.183, 0.284], [1.308, 8.171, 5.536], [2.246, 5.083, 8.723], [9.4, 7.488, 8.036], [4.644, 6.283, 2.559]]}}, "structure_relaxed_by_dft": {"cubic_cell_side_angstrom": 10.529, "positions_angstrom": {"Al": [[3.574, 9.771, 7.17], [7.229, 4.149, 2.614], [0.723, 10.497, 4.279], [0.834, 8.907, 2.199], [8.781, 5.606, 4.981], [4.79, 6.999, 6.779], [3.214, 4.718, 4.929], [1.56, 0.306, 10.289], [9.837, 4.338, 1.961], [0.075, 2.384, 9.558], [1.365, 8.45, 9.313], [3.483, 1.876, 9.177], [7.577, 10.225, 2.75], [7.569, 5.728, 10.049], [5.75, 1.652, 7.731], [7.485, 8.404, 5.3], [5.854, 4.218, 5.63], [0.796, 5.014, 5.961], [10.003, 1.424, 2.033], [5.647, 2.061, 3.151], [0.944, 0.015, 7.737], [9.068, 10.451, 5.718], [10.356, 6.577, 0.725], [4.448, 8.672, 4.778], [8.194, 6.966, 2.48], [0.304, 2.692, 4.588], [5.244, 4.183, 8.802], [6.949, 8.809, 0.166]], "O": [[0.69, 5.089, 1.123], [0.113, 10.023, 9.382], [8.284, 8.564, 9.385], [0.719, 8.403, 7.503], [10.261, 7.579, 2.138], [7.166, 0.111, 10.273], [0.036, 10.403, 2.585], [4.621, 5.636, 5.599], [5.136, 9.015, 0.277], [0.491, 1.636, 0.589], [1.715, 5.396, 7.394], [1.482, 1.576, 8.732], [3.278, 8.055, 6.033], [1.705, 9.206, 0.671], [5.401, 2.079, 9.437], [1.957, 10.523, 6.25], [8.418, 3.534, 1.32], [2.464, 9.797, 8.698], [6.55, 3.304, 4.109], [1.808, 6.013, 4.851], [10.312, 9.261, 5.131], [1.64, 1.441, 4.018], [9.855, 0.573, 7.21], [6.724, 4.202, 9.823], [5.846, 7.954, 5.599], [4.975, 5.9, 8.245], [0.151, 7.129, 9.659], [4.359, 10.315, 5.379], [4.275, 3.253, 5.46], [3.466, 3.71, 9.189], [8.357, 8.893, 6.793], [6.01, 0.414, 2.721], [5.947, 3.384, 7.301], [1.786, 3.534, 5.333], [7.795, 9.959, 4.501], [8.684, 6.098, 0.865], [6.599, 5.825, 2.445], [4.054, 1.088, 7.559], [4.738, 8.521, 7.907], [8.325, 1.058, 1.878], [8.86, 5.102, 3.236], [8.471, 5.815, 8.542], [0.26, 4.039, 9.195], [3.066, 1.183, 0.218], [3.938, 5.953, 0.567], [5.98, 3.045, 1.712], [3.602, 4.76, 3.194], [8.87, 1.976, 9.444], [0.038, 2.97, 2.815], [6.486, 7.047, 10.324], [7.377, 5.108, 5.867], [10.058, 6.454, 6.088], [9.903, 4.042, 5.455], [8.234, 7.225, 4.265], [3.954, 1.774, 3.328], [4.392, 8.025, 3.174], [7.614, 8.64, 1.872], [7.213, 0.854, 7.343], [1.829, 9.028, 3.706], [9.841, 1.231, 4.757], [2.559, 7.146, 9.332]], "Sr": [[2.5, 3.073, 1.858], [3.903, 10.128, 1.934], [8.478, 3.601, 7.495]], "Zr": [[4.554, 7.487, 9.694], [8.481, 10.481, 8.688], [3.257, 1.559, 5.229], [7.15, 2.148, 0.271], [1.249, 7.893, 5.534], [1.939, 5.18, 9.258], [9.368, 7.444, 7.979], [4.622, 6.209, 2.367]]}}, "run_times": ["melt and quench on the learned potential PET-MAD-S 1.6 (with VASP's single points, to correct its pressure), 6 runs (98 to 101 atoms): 5,720 to 7,147 s each on 4 vCPUs (AMD EPYC).", "r²SCAN+rVV10 relaxation in VASP, 6 runs (98 to 101 atoms): 205 to 858 s each on 16 vCPUs (AMD EPYC, Intel Xeon).", "r²SCAN response to a field in VASP, 4 runs (98 to 100 atoms): 761 to 1,545 s each on 16 vCPUs (AMD EPYC, Intel Xeon).", "r²SCAN+rVV10 force constants in VASP, 4 runs (98 to 100 atoms): 473 to 735 s each on 16 vCPUs (AMD EPYC, Intel Xeon).", "r²SCAN+rVV10 elastic constants in VASP, 6 runs (98 to 101 atoms): 705 to 1,157 s each on 16 vCPUs (AMD EPYC, Intel Xeon).", "HSE06 levels in VASP, 4 runs (98 to 100 atoms): 119 to 288 s each on 16 vCPUs (AMD EPYC, Intel Xeon).", "r²SCAN optical spectrum in VASP, 4 runs (98 to 100 atoms): 515 to 863 s each on 16 vCPUs (AMD EPYC)."]}